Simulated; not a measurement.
{"formula": "Hf2InC", "space_group": "P6_3/mmc", "property": "sound speeds, the Debye temperature, and rough estimates of the thermal conductivity", "method": {"name": "Christoffel's equation for sound, starting from the crystal as relaxed in vdW-DF2", "program": "VASP 6.6.1", "run_in": "vdW-DF2", "by_quantity": ["Debye temperature, longitudinal speed of sound, transverse speed of sound: vdW-DF2, from the elastic constants"], "in_general": "The elastic constants, from strained cells in the ground state's own method, give the speeds and the Debye temperature. Cahill's model gives the conductivity of a glass, and Slack's formula a rough one for the crystal, with no scattering calculated and the anharmonicity guessed from Poisson's ratio. In our test on 51 measured crystals, with r²SCAN's elastic constants, Slack's was typically off by a factor of 2.6, either way. The ground state's own program gives the stresses. Our own scripts fit the elastic constants to them, and apply the published formulas."}, "values": {"longitudinal_sound_speed_of_a_polycrystal_in_km/s": 4.53, "shear_sound_speed_of_a_polycrystal_in_km/s": 2.72, "Debye_mean_of_the_sound_speeds_in_km/s": 3.0, "highest_sound_speed_in_any_direction_in_km/s": 4.73, "lowest_sound_speed_in_any_direction_in_km/s": 2.52, "acoustic_impedance_of_a_polycrystal_in_MRayl": 48.4, "Debye_temperature_from_the_elastic_constants_in_K": 336, "least_lattice_thermal_conductivity_at_300_K_by_Cahill's_model_in_W/(m_K)": 0.73, "lattice_thermal_conductivity_at_300_K_by_Slack's_formula_in_W/(m_K)": null}, "structure": {"cell": {"a": 3.395, "c": 15.09}, "sites": [["Hf", "4f", "1/3", "2/3", 0.5818], ["In", "2c", "1/3", "2/3", 0.25], ["C", "2a", 0, 0, 0]], "relaxed_in": "vdW-DF2", "starting_structure": "a calculated one from the Materials Project"}, "notes_on_the_results": {"notes": ["Sound, from the elastic constants by VASP's vdW-DF2: in a polycrystal 4.53 km/s lengthwise and 2.72 in shear, from a bulk modulus of 114 GPa, a shear modulus of 78.8 GPa and a density of 10.67 g/cm³. Its acoustic impedance is 48.4 MRayl.", "The three waves' speeds in km/s are 4.73, 2.90 and 2.52 along a; 4.44, 2.52 and 2.52 along c. Over all directions they range from 2.52 to 4.73.", "Debye temperature: 336 K, from a mean speed of 3.00 km/s, which is over the single crystal's directions and weights the slowest waves most.", "Cahill's model gives 0.73 W/(m K) at 300 K for the conductivity that its lattice would have as a glass, which is roughly the least that it could have.", "In vdW-DF2 it is a metal, whose electrons carry and scatter heat, so Slack's estimate is left out."]}, "run_times": {"this_calculation": ["The learned potential PET-OMat, finite-difference Hessian to precondition DFT's relaxation, 4 runs (8 atoms): 11 s each on 4 vCPUs (AMD EPYC), summing to 44 s.", "VASP, vdW-DF2 relaxation in a fixed cell for the elastic constants, 4 runs (8 atoms, 2,000 k-points): from 5.5 min (2 steps) to 40 min (3 steps) on 16 vCPUs, summing to 95 min.", "Together these used 25 vCPU-hours."]}}